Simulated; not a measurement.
{"formula": "Fe2RhIr6", "space_group": "P-1", "property": "relaxed structure and formation energy", "method": {"name": "r²SCAN", "program": "dft", "known_error": "On magnetic metals in our tests, it missed measured formation enthalpies by 0.08 eV per atom and volumes by 2% on average. Its competing phases and elements may have used any of our builds. Put on one zero, their energies agreed within 0.13 meV per atom in nine of ten, but about one magnetic run in fifty ended in another state."}, "notes": ["A learned potential took the relaxation's first steps, and DFT finished it. No distortion of lower symmetry was looked for, except any that an order of spins or orbitals brings, so the crystal may be unstable against one.", "The values with spin–orbit coupling rest on a further run, with no atom moved and the spins started along c. All the others leave it out.", "The hull is built from a list of measured and predicted phases of these elements, in the same method. Most of those were relaxed by a learned potential and then loosely by DFT, which in a few left the potential's cell as it was.", "In our tests the cohesive energies of 22 transition metals missed by 0.4 eV per atom on average, and a compound carries its elements' errors in proportion.", "The states at the Fermi level are averaged over about 0.1 eV.", "A label such as Ir1 counts that element's sites, in the structure's order.", "The formation energy is relative to ferromagnetic bcc Fe, fcc Rh and fcc Ir.", "Our list of phases has no other structure of this formula, so none was compared.", "r²SCAN puts the magnetic metals Cr, Fe and Co too low in energy beside many of their compounds, so one that has been made can seem unstable, most of all where that element is among its competing phases. In our tests, the formation energies of CoSb, Co₂P, Zr₂Co, HfCo₂, FeGe, FeSi and Cr₃Si lay about 0.1 to 0.2 eV per atom above measured ones, but those of Pt's alloys with Cr or Fe (CrPt₃, FePt, FePt₃ and Fe₃Pt) lay about as far below.", "r²SCAN can give a metal moments that are too large, or that the real one lacks, and can choose the wrong order."], "structure": {"cell": {"a": 4.665, "b": 4.682, "c": 6.732, "alpha": 83.37, "beta": 76.52, "gamma": 59.94}, "sites": [["Fe", "2i", 0.4475, 0.6636, 0.6641], ["Rh", "1a", 0, 0, 0], ["Ir", "2i", 0.1128, 0.337, 0.6644], ["Ir", "2i", 0.2222, 0.9999, 0.3363], ["Ir", "2i", 0.3353, 0.3342, 0.9947]], "relaxed_in": "r²SCAN", "before_relaxation": {"source": "a calculated one from the Alexandria database", "space_group": "P-1", "cell": {"a": 4.689, "b": 4.692, "c": 6.763, "alpha": 83.13, "beta": 76.59, "gamma": 60.11}, "sites": [["Fe", "2i", 0.4483, 0.6642, 0.6619], ["Rh", "1a", 0, 0, 0], ["Ir", "2i", 0.1148, 0.3356, 0.6635], ["Ir", "2i", 0.2234, 0.9989, 0.3369], ["Ir", "2i", 0.3358, 0.3353, 0.9969]]}}, "values": {"formation_energy_eV_per_atom": -0.049, "energy_above_hull_meV_per_atom": 63, "cohesive_energy_eV_per_atom": 6.44, "band_gap_eV": 0.0, "states_at_fermi_level_per_eV_per_atom": 0.91, "unenhanced_sommerfeld_coefficient_mJ_per_K2_per_mol_of_atoms": 2.14, "density_g_per_cm3": 18.36, "volume_Å3_per_atom": 13.75, "magnetic_order": "antiferromagnetic", "kind_of_order_is_decided_in_this_method": true, "net_moment_μB_per_formula_unit": 0.0, "formation_energy_with_spin_orbit_eV_per_atom": -0.058, "band_gap_with_spin_orbit_eV": 0.0, "states_at_fermi_level_with_spin_orbit_per_eV_per_atom": 0.91, "dimensions_of_bonding": 3, "is_polar": false, "nearest_neighbours_Å": {"Fe–Ir": 2.64, "Ir–Ir": 2.65, "Rh–Ir": 2.69}, "neighbours": {"Fe": "10 Ir at 2.64 to 2.73 Å, 1 Fe at 2.64 Å and 1 Rh at 2.70 Å [anticuboctahedron]", "Rh": "10 Ir (2 at 2.69, 6 at 2.70 and 2 at 2.71 Å) and 2 Fe at 2.70 Å [cuboctahedron]", "Ir1": "4 Fe at 2.64 to 2.73 Å, 7 Ir at 2.65 to 2.72 Å and 1 Rh at 2.71 Å [anticuboctahedron]", "Ir2": "7 Ir at 2.65 to 2.73 Å, 4 Fe (1 at 2.66, 1 at 2.69 and 2 at 2.70 Å) and 1 Rh at 2.70 Å [anticuboctahedron]", "Ir3": "7 Ir at 2.66 to 2.73 Å, 2 Fe at 2.66 and 2.72 Å and 3 Rh (1 at 2.69 and 2 at 2.70 Å) [cuboctahedron]"}, "lowest_mixture_of_other_formulas": [{"formula": "FeIr7", "space_group": "Fm-3m", "share_of_atoms": 0.741, "formation_energy_eV_per_atom": -0.071, "structure_is_from": "Alexandria"}, {"formula": "FeRh", "space_group": "Pm-3m", "share_of_atoms": 0.222, "formation_energy_eV_per_atom": -0.235, "structure_is_from": "the Materials Project"}, {"formula": "FeIr", "space_group": "Pm-3m", "share_of_atoms": 0.037, "formation_energy_eV_per_atom": -0.2, "structure_is_by_analogy": true}], "energy_above_that_mixture_meV_per_atom": 63}, "run_times": {"relaxation_and_ground_state": ["The learned potential PET-OMat, first guess at the structure, which DFT may not use (9 atoms): 9 s on 4 vCPUs (Intel Xeon).", "r²SCAN single point (9 atoms, 75 k-points, spin-polarised): 22 s on 4 vCPUs (AMD EPYC).", "r²SCAN single point, 26 runs: from 9 s (9 atoms, 405 k-points, light settings) to 81 s (18 atoms, 396 k-points, spin-polarised) on 16 vCPUs (AMD EPYC), summing to 13 min.", "r²SCAN relaxation, 4 runs (spin-polarised, 5 steps): from 35 s (9 atoms, 320 k-points) to 72 s (18 atoms, 192 k-points) on 16 vCPUs (AMD EPYC), summing to 3.5 min.", "r²SCAN single point with band energies, 2 runs (18 atoms, 396 k-points, bands at 226 k-points, spin-polarised): 1.9 to 2.1 min each on 16 vCPUs (AMD EPYC).", "r²SCAN single point with density of states (18 atoms, 84 k-points, 672-point k-mesh for the density of states, spin-polarised): 76 s on 16 vCPUs (AMD EPYC).", "r²SCAN+SOC single point with density of states (18 atoms, 84 k-points, 672-point k-mesh for the density of states): 4.2 min on 16 vCPUs (AMD EPYC).", "Together these used 7.0 vCPU-hours."]}}